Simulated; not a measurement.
{"formula": "Ga2TeSe2", "space_group": "I4_1md", "property": "phonon spectrum", "method": {"name": "harmonic phonons by finite displacements in r²SCAN+rVV10", "program": "The DFT code for the forces and phonopy 4.13 for the interpolation, with our own scripts for the force constants and sums", "known_error": "In our tests of r²SCAN on insulators without moments, the highest optical frequency at Γ, without any longitudinal shift, was typically 1.3% from the measured one (91 crystals) and the entropy at 298 K 1.2% (62), with nine in ten within about 6 and 4%, but one soft polar mode was 30% too low."}, "notes": ["The force constants are from frozen waves at 4 distinct wavevectors, on a superlattice that is at least 14 Å across.", "The LO–TO splitting is from Born charges and ε∞ found by perturbation theory with r²SCAN.", "The optical frequencies at Γ are without the shift of the longitudinal modes.", "The sums over the modes are given whether or not the crystal survives to each temperature, and leave out anharmonicity and thermal expansion.", "An instability between the calculated wavevectors could be missed, as could a weak one to a uniform strain.", "The Debye temperature is that of a Debye spectrum with the same mean frequency, and can lie far from the usual one, which rests on the sound waves.", "The dispersion's lines are in the reciprocal axes of the conventional cell, and run from Γ up to the wave that doubles the primitive cell. A point with * is interpolated, which is least sure for the lowest branches, and can make a real mode imaginary. At ζ = 0 the longitudinal modes have their shift for that direction.", "Wavevectors q are in the reciprocal axes of the conventional cell.", "The values leave out spin–orbit coupling.", "The remaining notes are on the crystal's structure and ground state.", "The gap in r²SCAN+rVV10 is typically 20 to 30% too narrow, by our tests.", "With spin–orbit coupling a gap in r²SCAN+rVV10 is usually too narrow, so it needn't be nearer the real one than the gap without."], "values": {"has_imaginary_modes": false, "highest_frequency_cm-1": 295, "optical_frequencies_at_gamma_cm-1": [47, 47, 53, 62, 62, 70, 82, 82, 94, 110, 152, 164, 168, 168, 187, 192, 192, 201, 201, 226, 235, 235, 249, 259, 259, 272, 288], "highest_longitudinal_frequency_at_gamma_cm-1": 295, "frequencies_at_zone_boundary_cm-1": {"q = (1/2, 0, 1/2)": [29, 35, 39, 43, 53, 56, 71, 71, 76, 87, 96, 100, 121, 138, 153, 162, 168, 185, 187, 191, 206, 216, 232, 234, 248, 249, 254, 258, 270, 285], "q = (0, 0, 1)": [31, 31, 47, 47, 60, 60, 61, 61, 83, 83, 101, 101, 144, 144, 158, 158, 171, 171, 188, 188, 211, 211, 231, 231, 249, 249, 256, 256, 272, 272], "q = (1/2, 1/2, 0)": [32, 32, 44, 44, 62, 62, 72, 72, 86, 86, 103, 103, 119, 119, 153, 153, 174, 174, 191, 191, 215, 215, 238, 238, 244, 244, 259, 259, 275, 275]}, "dispersion_cm-1": {"(ζ, 0, 0)": {"ζ = 0": [0, 0, 0, 47, 48, 53, 62, 62, 70, 82, 82, 94, 110, 152, 164, 168, 169, 187, 192, 192, 201, 226, 226, 235, 236, 249, 259, 267, 271, 288], "ζ = 1/2*": [32, 37, 38, 43, 56, 61, 71, 72, 75, 84, 94, 100, 113, 141, 153, 162, 170, 185, 189, 190, 207, 219, 233, 233, 243, 248, 254, 263, 274, 279], "ζ = 1": [31, 31, 47, 47, 60, 60, 61, 61, 83, 83, 101, 101, 144, 144, 158, 158, 171, 171, 188, 188, 211, 211, 231, 231, 249, 249, 256, 256, 272, 272]}, "(ζ, ζ, 0)": {"ζ = 0": [0, 0, 0, 47, 48, 53, 62, 62, 70, 82, 82, 94, 110, 152, 164, 168, 169, 187, 192, 192, 201, 226, 226, 235, 236, 249, 259, 267, 271, 288], "ζ = 1/4*": [24, 32, 37, 46, 55, 58, 62, 72, 73, 88, 90, 92, 110, 143, 154, 164, 172, 185, 189, 192, 209, 219, 233, 236, 240, 246, 260, 262, 273, 283], "ζ = 1/2": [32, 32, 44, 44, 62, 62, 72, 72, 86, 86, 103, 103, 119, 119, 153, 153, 174, 174, 191, 191, 215, 215, 238, 238, 244, 244, 259, 259, 275, 275]}, "(0, 0, ζ)": {"ζ = 0": [0, 0, 0, 47, 47, 53, 62, 62, 70, 82, 82, 94, 112, 152, 165, 168, 168, 187, 192, 192, 201, 201, 235, 235, 244, 249, 259, 259, 271, 295], "ζ = 1/2*": [22, 22, 44, 48, 48, 61, 61, 64, 65, 91, 91, 92, 124, 151, 163, 163, 165, 186, 187, 190, 206, 206, 232, 232, 247, 252, 254, 254, 270, 287], "ζ = 1": [31, 31, 47, 47, 60, 60, 61, 61, 83, 83, 101, 101, 144, 144, 158, 158, 171, 171, 188, 188, 211, 211, 231, 231, 249, 249, 256, 256, 272, 272]}}, "density_of_states": {"bin_width_cm-1": 20, "percent_of_modes": [0, 7, 10, 12, 9, 4, 3, 6, 7, 9, 7, 7, 12, 6, 2]}, "mean_frequency_cm-1": 151, "mean_frequency_by_element_cm-1": {"Ga": 173, "Te": 92, "Se": 157}, "debye_temperature_of_the_mean_frequency_K": 289, "widest_gap_cm-1": 9, "branch_groups": [{"branches": 20, "range_cm-1": [0, 192], "kinetic_energy_percent": {"Se": 41, "Ga": 31, "Te": 28}}, {"branches": 10, "range_cm-1": [201, 295], "kinetic_energy_percent": {"Ga": 58, "Se": 38}}], "zero_point_energy_meV_per_atom": 28.0, "vibrational_free_energy_meV_per_atom": {"50 K": 27, "100 K": 21, "200 K": -3, "298 K": -38, "600 K": -187, "1000 K": -446}, "vibrational_entropy_J_per_K_mol_atoms": {"50 K": 6.6, "100 K": 15.6, "200 K": 29.3, "298 K": 38.5, "600 K": 55.4, "1000 K": 68.1}, "isochoric_heat_capacity_J_per_K_mol_atoms": {"50 K": 9.4, "100 K": 16.8, "200 K": 22.2, "298 K": 23.6, "600 K": 24.6, "1000 K": 24.8}, "isochoric_specific_heat_at_298_K_J_per_g_K": 0.278, "mean_on_site_force_constant_N_per_m": {"Ga": 151, "Te": 96, "Se": 139}, "rms_displacement_along_one_axis_at_298_K_Å": {"Ga": 0.117, "Te": 0.148, "Se": 0.113}, "rms_displacement_along_one_axis_at_0_K_Å": {"Ga": 0.046, "Te": 0.047, "Se": 0.044}, "rms_displacement_by_axis_at_298_K_Å": {"Ga": {"c": 0.117, "perpendicular to c": 0.116}, "Te": {"c": 0.126, "perpendicular to c": 0.158}, "Se": {"c": 0.113, "perpendicular to c": 0.113}}}, "structure": {"cell": {"a": 7.279, "c": 10.672}, "sites": [["Ga", "8b", 0, 0.2252, 0], ["Te", "4a", 0, 0, 0.5994], ["Se", "8b", 0, 0.2497, 0.2256]], "relaxed_in": "r²SCAN+rVV10", "starting_structure": "a calculated one from the Materials Project"}, "ground_state": {"method": "r²SCAN+rVV10", "program": "dft", "energy_above_hull_meV_per_atom": 0, "magnetic_order": "none"}, "notes_on_the_results": {"notes": ["The zone's boundary is listed only where a wave doubles the cell. The softest mode there has 39% of its kinetic energy on Te, 32% on Se and 28% on Ga, and moves the atoms mostly perpendicular to c."]}, "run_times": {"this_property": ["r²SCAN+rVV10 single point, 12 runs: from 32 s to 2.8 min (both of those: 10 atoms, 128 k-points) on 4 vCPUs, summing to 18 min.", "r²SCAN+rVV10 single point, 28 runs: from 11 s (10 atoms, 128 k-points) to 68 s (20 atoms, 64 k-points) on 16 vCPUs, summing to 14 min.", "r²SCAN+rVV10 single point, 2 runs (20 atoms, 64 k-points): 3 to 4 s each on one H100 GPU.", "r²SCAN DFPT permittivity and Born charges with their ground state (10 atoms, 75 k-points, further k-points of its own for the field's response): 41 s on 4 vCPUs (AMD EPYC 9R45).", "phonopy, phonon spectrum and thermal properties from given force constants (10 atoms): 3 s on 4 vCPUs (AMD EPYC).", "phonopy, phonon density of states from given force constants (10 atoms): 2 s on 4 vCPUs (AMD EPYC).", "phonopy, phonon dispersion from given force constants (10 atoms): 2 s on 4 vCPUs (AMD EPYC).", "Together these used 5.1 vCPU-hours and 7 s of an H100."]}}